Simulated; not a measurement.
{"material": "amorphous Hf₀.₉Si₀.₁O₂ on InP", "family": "amorphous insulators on silicon, germanium and other cubic channels", "design": {"channel": "InP", "host": "Hf", "guest": "Si", "share": 0.1, "nitrogen": 0}, "what": "one periodic stack of amorphous Hf₀.₉Si₀.₁O₂ and InP(001), with two interfaces", "formula": "Hf42In48O106P40Si5", "method": "A stack is periodic, with two abrupt interfaces on InP(001), and has no native oxide, interlayer, hydrogen or fixed charge. Both of the channel's faces end in In. The insulator has just enough extra anions to take the electrons of the faces' cut bonds. The insulator was melted and quenched between the faces by the learned potential PET-MAD, with every mass set to 25 u, under restraints that keep the channel whole, its back bonds free of anions, the anions apart and the film unpolarised. Then r²SCAN relaxed it for up to about eight steps at one k-point, with the channel's inner planes held, and lined up the two sides by the potentials at their atoms. The insulator's edges are medians over 6 cells of the glass alone, which PET-MAD quenched and r²SCAN relaxed. They are from PBE0 with 1/ε∞ of exact exchange, in one snapshot of PET-MAD's zero-point and 300 K vibrations. The channel's edges are HSE06's at r²SCAN's lattice, with the valence edge raised as spin–orbit coupling raises r²SCAN's. The code is our DFT code, but for the channel's lattice and spin–orbit shift and the glass's ε∞, which are VASP's.", "check_against_measurements": {"summary": "This method failed its check, against internal photoemission from one group on 12 channels and photoemission from seven groups on silicon. Between channels, a change in the insulator's conduction edge over the channel's valence edge was 0.68 eV off (root mean square), where 0.5 was allowed and predicting no change gives 0.70. A change of insulator was 0.69 eV off for electrons, against 0.64, and 0.87 for holes, against 0.92. Without silica, both were about twice as far off as predicting no change. Against internal photoemission, the conduction edges of insulators other than silica lay 0.5 eV too low on silicon, on average, and 0.5 eV too high on germanium. Barriers for holes were 0.7 eV too high on average, and Al₂O₃'s and HfO₂'s on silicon 0.9 to 2.3 eV too high. Nine of the alloy channels weren't compared, SiGe among them. The channel's gap, which the barrier for electrons subtracts, is unchecked, as are the density, the permittivity and the bonds.", "properties": {}}, "caveats": ["The potential feels no long-range field, and it sets where the ions near the interface end up, and so the interface's dipole. Melting eight pairs again in r²SCAN moved their mean barriers by up to 0.7 eV, and the standard errors leave that out.", "A stack has a gap if r²SCAN gives it over 0.3 eV at its one k-point. The others are averaged in, and the mean is unsound if they are the majority.", "By our own rule, a cell is partly crystallised if its cations' strongest Bragg peak is over half a perfect crystal's. Glassy ones have 0.15 to 0.4 of it, and some lie between.", "The hybrid's gaps of these glasses can miss those of real films by about 2 eV either way. Silica's is 9.9 eV against a measured 8.9 (Afanas'ev and Stesmans, 2000)."], "this_stack": {"electron_barrier_ev": 2.434, "hole_barrier_ev": 2.716, "r2scan_gap_at_one_k_point_ev": 1.723}, "mean_of_all_stacks": {"electron_barrier_ev": 2.869, "hole_barrier_ev": 2.281, "percent_with_a_gap": 100.0}, "partly_crystallised": false, "strongest_bragg_peak_of_the_cations": 0.193, "mean_atom_of_the_channel_faces": {"bonds_to_insulator_anions": 2.688, "bonds_to_insulator_cations": 0.125, "bonds_along_the_face": 0.0, "share_with_under_four_bonds": 0.0}, "largest_force_left_ev_angstrom": 0.37, "quench_ps": 13.8, "structure_from_learned_potential": {"lattice_angstrom": [[11.81, 0.0, 0.0], [0.0, 11.81, 0.0], [0.0, 0.0, 31.718]], "sites_fractional": [["In", 0.0217, 0.0018, 0.4753], ["In", 0.2352, 0.2613, 0.4601], ["In", 0.0353, 0.5255, 0.4724], ["In", 0.2752, 0.77, 0.4691], ["In", 0.5006, 0.0027, 0.4591], ["In", 0.7376, 0.224, 0.4649], ["In", 0.5155, 0.5102, 0.4551], ["In", 0.7475, 0.7732, 0.4703], ["P", 0.1214, 0.3928, 0.4161], ["P", 0.3732, 0.1361, 0.4194], ["P", 0.1383, 0.8861, 0.4223], ["P", 0.3786, 0.6358, 0.4178], ["P", 0.6417, 0.3718, 0.4179], ["P", 0.884, 0.1149, 0.4226], ["P", 0.6303, 0.8795, 0.4164], ["P", 0.8818, 0.6344, 0.4266], ["In", 0.9975, 0.2493, 0.3738], ["In", 0.2522, 0.005, 0.372], ["In", 0.0059, 0.7554, 0.3764], ["In", 0.256, 0.5088, 0.3713], ["In", 0.5054, 0.2559, 0.3722], ["In", 0.7575, 0.0049, 0.3718], ["In", 0.5042, 0.7535, 0.3711], ["In", 0.7636, 0.51, 0.3745], ["P", 0.125, 0.125, 0.3258], ["P", 0.375, 0.375, 0.3258], ["P", 0.125, 0.625, 0.3258], ["P", 0.375, 0.875, 0.3258], ["P", 0.625, 0.125, 0.3258], ["P", 0.875, 0.375, 0.3258], ["P", 0.625, 0.625, 0.3258], ["P", 0.875, 0.875, 0.3258], ["In", 0.0, 0.0, 0.2793], ["In", 0.25, 0.25, 0.2793], ["In", 0.0, 0.5, 0.2793], ["In", 0.25, 0.75, 0.2793], ["In", 0.5, 0.0, 0.2793], ["In", 0.75, 0.25, 0.2793], ["In", 0.5, 0.5, 0.2793], ["In", 0.75, 0.75, 0.2793], ["P", 0.125, 0.375, 0.2327], ["P", 0.375, 0.125, 0.2327], ["P", 0.125, 0.875, 0.2327], ["P", 0.375, 0.625, 0.2327], ["P", 0.625, 0.375, 0.2327], ["P", 0.875, 0.125, 0.2327], ["P", 0.625, 0.875, 0.2327], ["P", 0.875, 0.625, 0.2327], ["In", 0.0, 0.25, 0.1862], ["In", 0.25, 0.0, 0.1862], ["In", 0.0, 0.75, 0.1862], ["In", 0.25, 0.5, 0.1862], ["In", 0.5, 0.25, 0.1862], ["In", 0.75, 0.0, 0.1862], ["In", 0.5, 0.75, 0.1862], ["In", 0.75, 0.5, 0.1862], ["P", 0.125, 0.125, 0.1396], ["P", 0.375, 0.375, 0.1396], ["P", 0.125, 0.625, 0.1396], ["P", 0.375, 0.875, 0.1396], ["P", 0.625, 0.125, 0.1396], ["P", 0.875, 0.375, 0.1396], ["P", 0.625, 0.625, 0.1396], ["P", 0.875, 0.875, 0.1396], ["In", 0.001, 0.9985, 0.0909], ["In", 0.2551, 0.2443, 0.0925], ["In", 0.0076, 0.4938, 0.0946], ["In", 0.2549, 0.7444, 0.0939], ["In", 0.5069, 0.9977, 0.0928], ["In", 0.7573, 0.2366, 0.0896], ["In", 0.5069, 0.4903, 0.0914], ["In", 0.7538, 0.7462, 0.0927], ["P", 0.1291, 0.3726, 0.0467], ["P", 0.375, 0.1091, 0.0462], ["P", 0.1384, 0.87, 0.0462], ["P", 0.3593, 0.6038, 0.0466], ["P", 0.6328, 0.3646, 0.0416], ["P", 0.8698, 0.1029, 0.04], ["P", 0.631, 0.872, 0.0451], ["P", 0.8865, 0.6206, 0.0492], ["In", 0.0135, 0.2317, 0.0034], ["In", 0.2556, 0.9779, 0.9923], ["In", 0.0088, 0.7449, 0.0031], ["In", 0.2235, 0.5029, 0.9908], ["In", 0.4738, 0.2597, 0.0031], ["In", 0.7501, 0.9448, 0.9807], ["In", 0.508, 0.7186, 0.0134], ["In", 0.7883, 0.4817, 0.0008], ["O", 0.2642, 0.3299, 0.7095], ["Hf", 0.6465, 0.3585, 0.8864], ["Hf", 0.3651, 0.5048, 0.7119], ["O", 0.6412, 0.607, 0.9983], ["Si", 0.3656, 0.2536, 0.6886], ["Hf", 0.1253, 0.2707, 0.7416], ["Hf", 0.7967, 0.9474, 0.8617], ["O", 0.2134, 0.8421, 0.7192], ["O", 0.2046, 0.1018, 0.7298], ["O", 0.7877, 0.0255, 0.5899], ["Hf", 0.5906, 0.1662, 0.7402], ["O", 0.7955, 0.4997, 0.5544], ["O", 0.1339, 0.3806, 0.7905], ["O", 0.6816, 0.6175, 0.7651], ["O", 0.5862, 0.0163, 0.9534], ["Hf", 0.9638, 0.3207, 0.9162], ["O", 0.7582, 0.9493, 0.5112], ["O", 0.1325, 0.2099, 0.5791], ["O", 0.4198, 0.788, 0.6089], ["O", 0.844, 0.8203, 0.8138], ["Hf", 0.0804, 0.7354, 0.5411], ["O", 0.8928, 0.3544, 0.9734], ["Hf", 0.7158, 0.1203, 0.6423], ["O", 0.0284, 0.9243, 0.6771], ["Si", 0.5422, 0.1132, 0.9191], ["Hf", 0.7534, 0.3489, 0.5732], ["O", 0.2399, 0.8004, 0.5402], ["Hf", 0.7417, 0.4438, 0.7829], ["O", 0.4147, 0.4031, 0.4921], ["O", 0.8263, 0.5592, 0.8184], ["O", 0.6031, 0.1242, 0.4913], ["O", 0.1032, 0.6325, 0.9657], ["O", 0.9587, 0.25, 0.7382], ["O", 0.9788, 0.6932, 0.8825], ["O", 0.7195, 0.0656, 0.73], ["O", 0.4307, 0.5321, 0.854], ["O", 0.5956, 0.4166, 0.5448], ["O", 0.985, 0.8384, 0.5082], ["O", 0.449, 0.3619, 0.6828], ["O", 0.4344, 0.178, 0.9416], ["O", 0.1927, 0.549, 0.7224], ["O", 0.0652, 0.3864, 0.5192], ["Hf", 0.2529, 0.2298, 0.9375], ["O", 0.3266, 0.189, 0.6475], ["Hf", 0.0956, 0.9646, 0.7319], ["O", 0.9389, 0.3514, 0.5802], ["O", 0.1925, 0.7827, 0.869], ["O", 0.3281, 0.0381, 0.5678], ["Hf", 0.8857, 0.3254, 0.6834], ["O", 0.5608, 0.5029, 0.6314], ["O", 0.9253, 0.8813, 0.9734], ["Hf", 0.0053, 0.2124, 0.5396], ["O", 0.0182, 0.6541, 0.662], ["O", 0.6234, 0.6272, 0.4851], ["Hf", 0.3558, 0.6797, 0.8413], ["O", 0.3879, 0.6881, 0.7207], ["O", 0.0411, 0.6536, 0.7952], ["O", 0.9659, 0.0459, 0.537], ["O", 0.3551, 0.4797, 0.7759], ["Hf", 0.7985, 0.9315, 0.7525], ["O", 0.405, 0.8827, 0.759], ["O", 0.6448, 0.847, 0.7714], ["O", 0.9702, 0.9325, 0.8698], ["O", 0.9772, 0.1567, 0.9391], ["O", 0.3511, 0.3645, 0.9672], ["O", 0.8384, 0.828, 0.7084], ["Hf", 0.2924, 0.1887, 0.5877], ["O", 0.4877, 0.7194, 0.9437], ["O", 0.5698, 0.4705, 0.9242], ["O", 0.7655, 0.4136, 0.7187], ["Hf", 0.1262, 0.5311, 0.6615], ["O", 0.6566, 0.1977, 0.589], ["O", 0.1179, 0.3313, 0.946], ["Hf", 0.8653, 0.5612, 0.8814], ["O", 0.595, 0.6879, 0.5878], ["O", 0.0201, 0.4816, 0.8939], ["Hf", 0.9851, 0.9911, 0.9299], ["Hf", 0.6798, 0.6093, 0.5439], ["O", 0.0433, 0.3909, 0.6833], ["Hf", 0.9359, 0.801, 0.6557], ["Hf", 0.501, 0.9082, 0.8156], ["Hf", 0.1753, 0.252, 0.8421], ["O", 0.7999, 0.0665, 0.8203], ["O", 0.4139, 0.8275, 0.8689], ["O", 0.942, 0.0254, 0.7578], ["Hf", 0.3381, 0.0868, 0.775], ["O", 0.5737, 0.3192, 0.7665], ["O", 0.815, 0.2433, 0.5246], ["Hf", 0.3955, 0.4449, 0.9079], ["O", 0.1839, 0.1381, 0.9824], ["Hf", 0.1675, 0.5524, 0.7858], ["Hf", 0.1268, 0.6147, 0.902], ["Hf", 0.6191, 0.4119, 0.6777], ["Hf", 0.6191, 0.8379, 0.6245], ["O", 0.6427, 0.2028, 0.9098], ["Hf", 0.3852, 0.8865, 0.5587], ["O", 0.5124, 0.0651, 0.7851], ["O", 0.3303, 0.2392, 0.8022], ["O", 0.8149, 0.3897, 0.8883], ["O", 0.1469, 0.6542, 0.4874], ["O", 0.6813, 0.8118, 0.9399], ["Hf", 0.0318, 0.795, 0.8292], ["O", 0.8678, 0.1755, 0.6599], ["O", 0.2825, 0.5604, 0.9281], ["O", 0.1085, 0.1673, 0.4894], ["O", 0.0002, 0.8114, 0.5913], ["O", 0.2217, 0.1246, 0.8851], ["O", 0.2653, 0.3468, 0.8837], ["O", 0.817, 0.3026, 0.7987], ["O", 0.365, 0.9311, 0.9401], ["Si", 0.3124, 0.7859, 0.7451], ["O", 0.7619, 0.3768, 0.6379], ["O", 0.807, 0.0052, 0.9192], ["O", 0.6242, 0.4347, 0.8291], ["Hf", 0.5598, 0.7065, 0.7341], ["O", 0.2723, 0.7098, 0.7866], ["O", 0.1055, 0.1627, 0.7931], ["Si", 0.455, 0.4107, 0.5415], ["O", 0.3094, 0.5552, 0.6516], ["O", 0.6403, 0.8655, 0.8556], ["O", 0.807, 0.5731, 0.9419], ["O", 0.7038, 0.6461, 0.8751], ["O", 0.3929, 0.3044, 0.5643], ["O", 0.5576, 0.9386, 0.5666], ["O", 0.0049, 0.245, 0.8563], ["O", 0.6206, 0.9878, 0.6521], ["O", 0.5926, 0.7514, 0.6768], ["Hf", 0.9244, 0.1744, 0.7989], ["O", 0.7849, 0.7406, 0.5336], ["Si", 0.0271, 0.453, 0.5637], ["Hf", 0.6467, 0.6409, 0.9373], ["O", 0.4108, 0.8807, 0.4942], ["Hf", 0.528, 0.8754, 0.9189], ["O", 0.4789, 0.3199, 0.8695], ["O", 0.4231, 0.1613, 0.7207], ["O", 0.3265, 0.9869, 0.8254], ["O", 0.1023, 0.8963, 0.7899], ["O", 0.507, 0.0295, 0.88], ["Hf", 0.4447, 0.6127, 0.6133], ["Hf", 0.8675, 0.8931, 0.5584], ["O", 0.1156, 0.4804, 0.601], ["O", 0.2146, 0.5716, 0.8472], ["O", 0.5054, 0.7218, 0.8069], ["O", 0.5373, 0.5363, 0.7154], ["Hf", 0.6649, 0.057, 0.5463], ["O", 0.0004, 0.5789, 0.5432], ["O", 0.7905, 0.8198, 0.6169], ["Hf", 0.4598, 0.3818, 0.8109], ["Hf", 0.7029, 0.7114, 0.8167], ["Hf", 0.2685, 0.9396, 0.8867], ["O", 0.4126, 0.5337, 0.5607], ["O", 0.1467, 0.9399, 0.9327], ["O", 0.6276, 0.2327, 0.6819]]}, "structure_after_r2scan": {"lattice_angstrom": [[11.81, 0.0, 0.0], [0.0, 11.81, 0.0], [0.0, 0.0, 31.718]], "sites_fractional": [["In", 0.0301, 0.0274, 0.4732], ["In", 0.2574, 0.2711, 0.4714], ["In", 0.0262, 0.5156, 0.4645], ["In", 0.253, 0.7642, 0.4692], ["In", 0.4799, 0.9952, 0.4625], ["In", 0.7175, 0.1896, 0.4743], ["In", 0.5237, 0.5152, 0.4618], ["In", 0.7332, 0.7458, 0.4624], ["P", 0.1336, 0.3802, 0.4182], ["P", 0.3657, 0.1357, 0.4207], ["P", 0.1323, 0.8901, 0.4211], ["P", 0.3785, 0.634, 0.4216], ["P", 0.6391, 0.3633, 0.4241], ["P", 0.8769, 0.1213, 0.424], ["P", 0.6221, 0.8839, 0.4185], ["P", 0.8745, 0.6247, 0.4214], ["In", 0.9986, 0.2504, 0.3747], ["In", 0.2525, 0.0051, 0.3718], ["In", 0.0033, 0.7561, 0.3755], ["In", 0.2574, 0.507, 0.3728], ["In", 0.503, 0.2544, 0.3748], ["In", 0.7562, 0.0041, 0.3726], ["In", 0.5008, 0.7529, 0.3723], ["In", 0.7518, 0.4959, 0.374], ["P", 0.125, 0.125, 0.3258], ["P", 0.375, 0.375, 0.3258], ["P", 0.125, 0.625, 0.3258], ["P", 0.375, 0.875, 0.3258], ["P", 0.625, 0.125, 0.3258], ["P", 0.875, 0.375, 0.3258], ["P", 0.625, 0.625, 0.3258], ["P", 0.875, 0.875, 0.3258], ["In", 0.0, 0.0, 0.2793], ["In", 0.25, 0.25, 0.2793], ["In", 0.0, 0.5, 0.2793], ["In", 0.25, 0.75, 0.2793], ["In", 0.5, 0.0, 0.2793], ["In", 0.75, 0.25, 0.2793], ["In", 0.5, 0.5, 0.2793], ["In", 0.75, 0.75, 0.2793], ["P", 0.125, 0.375, 0.2327], ["P", 0.375, 0.125, 0.2327], ["P", 0.125, 0.875, 0.2327], ["P", 0.375, 0.625, 0.2327], ["P", 0.625, 0.375, 0.2327], ["P", 0.875, 0.125, 0.2327], ["P", 0.625, 0.875, 0.2327], ["P", 0.875, 0.625, 0.2327], ["In", 0.0, 0.25, 0.1862], ["In", 0.25, 0.0, 0.1862], ["In", 0.0, 0.75, 0.1862], ["In", 0.25, 0.5, 0.1862], ["In", 0.5, 0.25, 0.1862], ["In", 0.75, 0.0, 0.1862], ["In", 0.5, 0.75, 0.1862], ["In", 0.75, 0.5, 0.1862], ["P", 0.125, 0.125, 0.1396], ["P", 0.375, 0.375, 0.1396], ["P", 0.125, 0.625, 0.1396], ["P", 0.375, 0.875, 0.1396], ["P", 0.625, 0.125, 0.1396], ["P", 0.875, 0.375, 0.1396], ["P", 0.625, 0.625, 0.1396], ["P", 0.875, 0.875, 0.1396], ["In", 0.9965, 0.0023, 0.0901], ["In", 0.2505, 0.2479, 0.0917], ["In", 0.0029, 0.4982, 0.094], ["In", 0.2502, 0.7481, 0.0933], ["In", 0.5011, 0.0035, 0.0922], ["In", 0.753, 0.2398, 0.0889], ["In", 0.5023, 0.4937, 0.0903], ["In", 0.7479, 0.7511, 0.0921], ["P", 0.1222, 0.3759, 0.0457], ["P", 0.3661, 0.1113, 0.0446], ["P", 0.1303, 0.872, 0.0449], ["P", 0.3505, 0.6055, 0.0456], ["P", 0.6223, 0.3645, 0.0402], ["P", 0.8625, 0.1052, 0.0395], ["P", 0.6229, 0.8765, 0.044], ["P", 0.8769, 0.6224, 0.0486], ["In", 0.0044, 0.2358, 0.0018], ["In", 0.2418, 0.9826, 0.9897], ["In", 0.9954, 0.7494, 0.0021], ["In", 0.2108, 0.5084, 0.9894], ["In", 0.4575, 0.2653, 0.0007], ["In", 0.7343, 0.947, 0.9778], ["In", 0.4967, 0.7247, 0.0124], ["In", 0.774, 0.4863, 0.9998], ["O", 0.2404, 0.3353, 0.7064], ["Hf", 0.6265, 0.3632, 0.883], ["Hf", 0.3419, 0.5082, 0.71], ["O", 0.6264, 0.6099, 0.9976], ["Si", 0.3409, 0.261, 0.6843], ["Hf", 0.0981, 0.2799, 0.7379], ["Hf", 0.7801, 0.9519, 0.858], ["O", 0.2133, 0.8722, 0.7207], ["O", 0.1736, 0.1153, 0.7257], ["O", 0.7463, 0.9853, 0.5968], ["Hf", 0.5607, 0.1713, 0.7375], ["O", 0.7304, 0.5049, 0.5578], ["O", 0.1094, 0.3866, 0.7884], ["O", 0.6665, 0.6278, 0.7624], ["O", 0.5675, 0.0194, 0.9492], ["Hf", 0.9437, 0.3247, 0.9157], ["O", 0.7337, 0.0093, 0.513], ["O", 0.0857, 0.217, 0.587], ["O", 0.3494, 0.7602, 0.6046], ["O", 0.8259, 0.8226, 0.8132], ["Hf", 0.0448, 0.7466, 0.5371], ["O", 0.8783, 0.3576, 0.9735], ["Hf", 0.6951, 0.1097, 0.6504], ["O", 0.0109, 0.9109, 0.6754], ["Si", 0.5193, 0.1169, 0.9159], ["Hf", 0.7147, 0.3489, 0.5742], ["O", 0.2055, 0.7971, 0.5363], ["Hf", 0.7219, 0.4524, 0.781], ["O", 0.3998, 0.3987, 0.4861], ["O", 0.8055, 0.5635, 0.8177], ["O", 0.5556, 0.1244, 0.5003], ["O", 0.088, 0.6367, 0.9645], ["O", 0.9311, 0.2588, 0.7369], ["O", 0.9602, 0.6974, 0.8814], ["O", 0.6946, 0.0733, 0.7244], ["O", 0.4082, 0.5369, 0.8524], ["O", 0.5525, 0.3539, 0.5478], ["O", 0.9769, 0.8687, 0.5033], ["O", 0.4286, 0.3662, 0.6818], ["O", 0.4138, 0.1811, 0.94], ["O", 0.1679, 0.5542, 0.7204], ["O", 0.0289, 0.4099, 0.5197], ["Hf", 0.2351, 0.2333, 0.9344], ["O", 0.3087, 0.209, 0.6397], ["Hf", 0.0718, 0.971, 0.7279], ["O", 0.9081, 0.3741, 0.5822], ["O", 0.1727, 0.7911, 0.8658], ["O", 0.2758, 0.0221, 0.5733], ["Hf", 0.8623, 0.3302, 0.6803], ["O", 0.5388, 0.5138, 0.6324], ["O", 0.9119, 0.8858, 0.9722], ["Hf", 0.9817, 0.2394, 0.54], ["O", 0.9944, 0.6559, 0.6587], ["O", 0.6221, 0.6345, 0.4952], ["Hf", 0.3363, 0.6859, 0.8388], ["O", 0.3609, 0.6858, 0.7152], ["O", 0.0194, 0.6563, 0.7936], ["O", 0.9468, 0.0731, 0.5337], ["O", 0.3287, 0.4855, 0.7746], ["Hf", 0.774, 0.9377, 0.7458], ["O", 0.415, 0.8568, 0.7546], ["O", 0.6304, 0.8549, 0.7712], ["O", 0.9538, 0.9394, 0.867], ["O", 0.959, 0.1591, 0.9376], ["O", 0.3343, 0.3686, 0.9653], ["O", 0.8, 0.8509, 0.6955], ["Hf", 0.2437, 0.1786, 0.5846], ["O", 0.4702, 0.723, 0.9424], ["O", 0.5519, 0.4734, 0.9219], ["O", 0.7445, 0.4176, 0.7178], ["Hf", 0.1051, 0.5329, 0.6592], ["O", 0.6457, 0.1861, 0.5954], ["O", 0.0992, 0.3325, 0.9451], ["Hf", 0.8468, 0.5658, 0.8805], ["O", 0.5525, 0.703, 0.5843], ["O", 0.0015, 0.4856, 0.8937], ["Hf", 0.9679, 0.9942, 0.9275], ["Hf", 0.6961, 0.6619, 0.5571], ["O", 0.0224, 0.3927, 0.6817], ["Hf", 0.9126, 0.7979, 0.6482], ["Hf", 0.4831, 0.913, 0.8124], ["Hf", 0.1506, 0.2603, 0.8396], ["O", 0.7785, 0.073, 0.8177], ["O", 0.394, 0.8333, 0.8662], ["O", 0.916, 0.0317, 0.7527], ["Hf", 0.3082, 0.0981, 0.7718], ["O", 0.547, 0.3199, 0.7652], ["O", 0.7984, 0.2599, 0.5271], ["Hf", 0.3766, 0.4495, 0.9058], ["O", 0.1708, 0.1431, 0.9808], ["Hf", 0.1466, 0.5568, 0.7838], ["Hf", 0.1078, 0.6191, 0.9004], ["Hf", 0.5964, 0.4192, 0.6777], ["Hf", 0.61, 0.8383, 0.6258], ["O", 0.6191, 0.2071, 0.9062], ["Hf", 0.3477, 0.8765, 0.5609], ["O", 0.4827, 0.0666, 0.7802], ["O", 0.3064, 0.2455, 0.8003], ["O", 0.794, 0.3952, 0.8887], ["O", 0.1103, 0.6547, 0.4864], ["O", 0.6624, 0.814, 0.9396], ["Hf", 0.0108, 0.7987, 0.8269], ["O", 0.8484, 0.1772, 0.6598], ["O", 0.2645, 0.565, 0.9264], ["O", 0.1123, 0.1853, 0.4975], ["O", 0.9655, 0.8342, 0.5872], ["O", 0.2035, 0.1295, 0.8814], ["O", 0.2444, 0.3519, 0.8817], ["O", 0.7941, 0.3106, 0.799], ["O", 0.3467, 0.9334, 0.9373], ["Si", 0.2997, 0.788, 0.7419], ["O", 0.7354, 0.3822, 0.638], ["O", 0.7898, 0.0053, 0.9165], ["O", 0.6017, 0.4435, 0.8262], ["Hf", 0.5341, 0.7121, 0.7334], ["O", 0.255, 0.7159, 0.7837], ["O", 0.0828, 0.17, 0.7909], ["Si", 0.4223, 0.3822, 0.537], ["O", 0.2844, 0.5449, 0.6493], ["O", 0.6199, 0.8752, 0.855], ["O", 0.7914, 0.5791, 0.9414], ["O", 0.6872, 0.6519, 0.8748], ["O", 0.3288, 0.277, 0.5438], ["O", 0.5172, 0.931, 0.5727], ["O", 0.9825, 0.2512, 0.8549], ["O", 0.5878, 0.9842, 0.6558], ["O", 0.5674, 0.7535, 0.6763], ["Hf", 0.9011, 0.182, 0.7966], ["O", 0.7789, 0.7854, 0.5245], ["Si", 0.9911, 0.4763, 0.5646], ["Hf", 0.6295, 0.6432, 0.9363], ["O", 0.3858, 0.8767, 0.4966], ["Hf", 0.5103, 0.8781, 0.9159], ["O", 0.4578, 0.3254, 0.8669], ["O", 0.394, 0.1653, 0.7164], ["O", 0.3039, 0.9824, 0.8176], ["O", 0.069, 0.8963, 0.7842], ["O", 0.4767, 0.0355, 0.8772], ["Hf", 0.4129, 0.6016, 0.6076], ["Hf", 0.8556, 0.9333, 0.5483], ["O", 0.0927, 0.4938, 0.598], ["O", 0.1944, 0.5791, 0.8454], ["O", 0.4938, 0.7202, 0.8087], ["O", 0.5143, 0.5378, 0.7181], ["Hf", 0.6188, 0.0561, 0.5549], ["O", 0.9503, 0.6022, 0.5502], ["O", 0.7579, 0.7549, 0.6123], ["Hf", 0.4371, 0.3897, 0.8089], ["Hf", 0.6825, 0.7151, 0.8156], ["Hf", 0.2514, 0.9462, 0.8833], ["O", 0.3824, 0.4989, 0.5602], ["O", 0.1306, 0.9468, 0.9299], ["O", 0.6044, 0.2366, 0.6806]]}, "definitions": "The barrier for holes is the channel's valence edge less the insulator's, and that for electrons is the insulator's conduction edge less the channel's. By our own rule, the glass's valence edge passes over one filled level for every 20 anions, which in oxides usually puts it 0.2 to 0.7 eV under the highest, and with nitrogen can put it further. Its conduction edge passes over up to as many empty levels that are spread over fewer than ten atoms.", "run_times": ["r²SCAN and HSE06 on the channel's crystal in our DFT code (8 atoms): 28 s on 16 vCPUs (AMD EPYC).", "melt, quench and vibrations of the glass with PET-MAD, 6 runs (99 atoms): 1,576 to 2,757 s each on 4 vCPUs (AMD EPYC).", "r²SCAN relaxation of the glass in our DFT code, 6 runs (99 atoms): 158 to 299 s each on 16 vCPUs (AMD EPYC, Intel Xeon).", "levels of the glass in our DFT code, once with HSE06 and twice with dielectric-dependent PBE0, 6 runs (99 atoms): 419 to 753 s each on 16 vCPUs (AMD EPYC, Intel Xeon).", "melt and quench of the insulator on the channel with PET-MAD, 10 runs (241 atoms): 789 to 1,068 s each on 16 vCPUs (AMD EPYC, Intel Xeon).", "r²SCAN relaxation of the stack in our DFT code, 10 runs (241 atoms): 368 to 852 s each on 16 vCPUs (AMD EPYC, Intel Xeon)."]}